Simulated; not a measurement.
{"formula": "CuSO4·5H2O", "space_group": "P-1", "property": "an insulator's band gap by Slater's half-occupation idea, a semilocal stand-in for GW", "method": {"name": "the DFT-1/2 method, starting from the crystal as relaxed in r²SCAN+rVV10", "program": "VASP 6.6.1; Quantum ESPRESSO 7.5 for the free atoms' tabulated potentials", "run_in": "PBEsol-1/2", "in_general": "Ferreira, Marques and Teles's method (2008) adds to PBEsol the change in an atom's potential on losing half an electron, cut off to give the widest gap. It is self-consistent, without spin–orbit coupling. Against Tran and Blaha's measured gaps (2017), ours average 0.3 eV too wide for 32 semiconductors (at worst 1.0), and too narrow for five wide-gap oxides (0.5), seven wide-gap halides (1.0), and copper(I) oxide and halides (0.9). Quantum ESPRESSO's atomic code gives that change in the potential, and VASP the levels. Our own scripts trim the change, add it to the PAW data, choose the shells and radii, and find the band edges.", "caveats": ["The method is poor for magnets. In our tests the gaps of Fe₂O₃, MnO and NiO lay 0.6, 1.6 and 3.3 eV under the measured ones, Cr₂O₃'s wasn't widened, and CoO's and EuO's stayed closed. Both spins have the same correction here, but Doumont, Tran and Blaha (2019) did little better on the first five with one that depends on the spin. It can also err the other way: ferromagnetic GdN got a least direct gap of 1.9 eV, for a measured optical gap of 0.9 (Trodahl et al., 2007).", "Its base functional and its rule for d shells were kept here partly because the alternatives overshot measured gaps further, and this crystal may have been among those compared."]}, "notes": ["In plain PBEsol, the valence top's projection on the atoms' orbitals is 70% Cu d and 26% O p. Half an electron was taken from each of Cu 3d and O 2p.", "The method is poor for magnets. In our tests the gaps of Fe₂O₃, MnO and NiO lay 0.6, 1.6 and 3.3 eV under the measured ones, Cr₂O₃'s wasn't widened, and CoO's and EuO's stayed closed. Both spins have the same correction here, but Doumont, Tran and Blaha (2019) did little better on the first five with one that depends on the spin. It can also err the other way: ferromagnetic GdN got a least direct gap of 1.9 eV, for a measured optical gap of 0.9 (Trodahl et al., 2007)."], "caution": "Some of these results are doubtful; see the notes after them.", "structure": {"cell": {"a": 5.948, "b": 6.005, "c": 10.464, "alpha": 77.26, "beta": 82.44, "gamma": 72.66}, "sites": [["Cu", "1a", 0, 0, 0], ["Cu", "1g", 0, 0.5, 0.5], ["H", "2i", 0.0792, 0.1904, 0.7054], ["H", "2i", 0.1222, 0.3093, 0.0946], ["H", "2i", 0.16, 0.6358, 0.8835], ["H", "2i", 0.2237, 0.788, 0.5136], ["H", "2i", 0.24, 0.6039, 0.6489], ["H", "2i", 0.2988, 0.9026, 0.3063], ["H", "2i", 0.3293, 0.1703, 0.6247], ["H", "2i", 0.333, 0.0974, 0.3737], ["H", "2i", 0.3391, 0.1824, 0.8735], ["H", "2i", 0.4267, 0.8942, 0.8896], ["S", "2i", 0.3813, 0.5109, 0.216], ["O", "2i", 0.0165, 0.7329, 0.9242], ["O", "2i", 0.1356, 0.6929, 0.5789], ["O", "2i", 0.1572, 0.2052, 0.6173], ["O", "2i", 0.2106, 0.7491, 0.1874], ["O", "2i", 0.2909, 0.0345, 0.8967], ["O", "2i", 0.3388, 0.3949, 0.3531], ["O", "2i", 0.3662, 0.3617, 0.1237], ["O", "2i", 0.3699, 0.9248, 0.3797], ["O", "2i", 0.3747, 0.4585, 0.8008]], "relaxed_in": "r²SCAN+rVV10", "starting_structure": "a calculated one from the Materials Project"}, "values": {"band_gap_in_PBEsol-1/2_in_eV": 0.73, "excess_of_the_least_direct_gap_over_the_band_gap_in_PBEsol-1/2_in_eV": 0.03}, "notes_on_the_results": {"notes": ["Band gap in PBEsol-1/2, by VASP, on the structure and in the magnetic order that r²SCAN+rVV10 gave: 0.73 eV, indirect, from the zone-boundary point k = (0, 0.5, 0.5) to the zone-boundary point k = (0.5, 0, 0.5). Both edges belong to the minority spin. The least direct gap within one spin is 0.75 eV, at the zone-boundary point k = (0.5, 0, 0). It began from free atoms with the ground state's moments, so a shell that has a choice of orbitals may have filled others than the ground state's. Here k is in the reciprocal axes of the conventional cell.", "The radii were scanned on a coarser k-mesh, where plain PBEsol gives a gap of 0.75 eV. Each shell was scanned with the other kept shells corrected. With Cu 3d's potential cut off at 1.32, 1.54 and 1.80 Å, the gap is 0.69, 0.73 and 0.67 eV, against 0.67 without it, so 1.52 Å was taken, at the peak of a curve through those. With O 2p's potential cut off at 1.04, 1.22 and 1.43 Å, the gap is 0.67, 0.76 and 0.61 eV, against 0.38 without it, so 1.20 Å was taken, at the peak of a curve through those.", "With the correction, the projection is 63% Cu d and 34% O p at the valence top, and 70% Cu d and 23% O p at the conduction bottom. Both edges have much Cu d in them. The correction lowers all of a shell's orbitals alike, so the method is unreliable for such a gap.", "Band gap in r²SCAN+rVV10 itself, by our DFT code in the ground state: 1.59 eV, indirect, from the zone-boundary point k = (0, 0.5, 0.5) to the zone-boundary point k = (0.5, 0, 0).", "Moments within atomic spheres in PBEsol-1/2: Cu 0.67 μB (r²SCAN+rVV10 has 0.76)."], "on_the_method": {"caveats": ["The least direct gap within one spin is 0.75 eV, at the zone-boundary point k = (0.5, 0, 0). It began from free atoms with the ground state's moments, so a shell that has a choice of orbitals may have filled others than the ground state's.", "With the correction, the projection is 63% Cu d and 34% O p at the valence top, and 70% Cu d and 23% O p at the conduction bottom. Both edges have much Cu d in them. The correction lowers all of a shell's orbitals alike, so the method is unreliable for such a gap."]}}, "run_times": {"this_calculation": ["VASP, PBEsol-1/2 ground state and band-edge search, with the coarser runs that choose the correction (42 atoms, 32 k-points, spin-polarised): 2.1 h on 16 vCPUs (AMD EPYC)."]}}